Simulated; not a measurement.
{"molecule": "NbEtCl4", "what": "The cross section and rate for the ionisation of tetrachloro(ethyl)niobium by electrons, with its polarisability, in the gas", "formula": "C2H5Cl4Nb", "ligands": {"Et": "ethyl"}, "about": "Each species is calculated as one molecule in vacuum, in its lowest form found. Molecules are chosen to fill series, and some have never been made.", "series": ["The ions of MEtCl4, in the gas", "The ions of NbCl4X, in the gas"], "method": {"structure": "The lowest form found of the neutral, a singlet, from starts that the learned potential OrbMol-v2 proposed. It was relaxed in ωB97X-D3(BJ), in PySCF.", "cross_section": "The binary-encounter-Bethe (BEB) model of Kim and Rudd (Phys. Rev. A 50, 3954), a formula with no fitted constant, on the binding and kinetic energies of Hartree–Fock orbitals from PySCF 2.15.1. Those are in def2-TZVP. The level with the largest share (95%) of the orbital that ωB97X-D3(BJ)'s ion lacks is moved to ωB97M-V's vertical ionisation energy, as is any that lies above that, and the others keep Hartree–Fock's energies, which are often too deep. The rates depend strongly on those levels, so they're rougher than the peak. It's the total over all the ions that a collision gives, but leaves out excitation followed by autoionisation. Orbitals of like energies are listed together. Atoms beyond Ne have that basis uncontracted, and SBKJC core potentials, after Huo and Kim (Chem. Phys. Lett. 319, 576). Ionisation from those cores is left out.", "on_G₀W₀'s_levels": "The same sum, on ωB97X-D3(BJ)'s orbitals in that basis, with their binding energies from PySCF's G₀W₀ (density-fitted, by analytic continuation), and with no level moved. Each estimates a band of the photoelectron spectrum, without spin–orbit coupling, though beyond about 20 eV a real band often breaks up into satellites. Levels that DFT puts deeper than 40 eV only keep DFT's energies, and are marked so. A level's make-up is Löwdin's, in the free atoms' orbitals.", "dipole_and_polarisability": "ωB97M-V without its VV10 term, in PySCF, with all electrons in x2c-TZVPPall and diffuse functions. The polarisability is the electronic part alone, from the dipole in small static fields."}, "checks_against_measurements": ["On 1 measured peak cross section of a transition metal's compound, BEB on Hartree–Fock's levels is off by 0.30 Å² (2.0%), but that is too few to judge. BEB on G₀W₀'s levels is off by 9.7%.", "The rates, and the cross sections away from the peak, aren't checked.", "On 23 measured first photoelectron bands of transition metals' compounds (mostly closed shells), G₀W₀ is off by a mean of 0.25 eV (2.6%) and at most 0.7 eV, which passes the limit of 5% that was set beforehand. Their deeper levels aren't checked.", "On 16 measured polarisabilities (of hydrides, halides, three metallocenes and OsO4), ωB97M-V is off by a mean of 0.31 Å³ (3.6%), which passes the limit of 6% that was set beforehand, as do its trends. It had no case like this one, so this counts as unchecked."], "vertical_ionisation_energy_eV": {"ωB97M-V": 10.16, "PBE0-D3(BJ)": 9.88, "r²SCAN-D4": 9.66, "B2GP-PLYP-D3(BJ)": 9.98, "CCSD(T)": 10.11}, "Hartree–Fock_orbitals_[binding_eV,kinetic_eV,electrons]": [[11.4, 34.0, 2, "moved to the ionisation energy"], [12.0, 25.6, 2], [12.5, 24.7, 4], [12.9, 24.8, 2], [13.1, 27.4, 2], [13.5, 23.0, 2], [14.1, 24.0, 4], [14.6, 24.5, 2], [14.6, 28.5, 2], [15.1, 23.2, 2], [15.3, 28.2, 4], [15.6, 27.1, 2], [16.8, 25.8, 2], [17.8, 23.8, 2], [23.6, 34.3, 2], [28.6, 34.5, 2], [29.3, 16.3, 4], [29.9, 15.8, 4], [50.1, 45.5, 6], [79.8, 31.2, 2], [306.3, 435.9, 4]], "BEB_cross_section_Å²": {"12 eV": 0.23, "15 eV": 1.92, "20 eV": 7.02, "30 eV": 14.0, "50 eV": 19.7, "70 eV": 20.9, "100 eV": 20.3, "200 eV": 16.0, "500 eV": 9.3, "1000 eV": 5.61}, "its_peak": {"eV": 74, "Å²": 20.9}, "BEB_rate_coefficient_for_Maxwellian_electrons_m³_per_s": {"kT = 2 eV": {"value": 2.9e-16, "with_the_methods'_highest_and_lowest_ionisation_energies": [2.9e-16, 3.3e-16]}, "kT = 3 eV": {"value": 3e-15, "with_the_methods'_highest_and_lowest_ionisation_energies": [3e-15, 3.2e-15]}, "kT = 5 eV": {"value": 2.4e-14, "with_the_methods'_highest_and_lowest_ionisation_energies": [2.4e-14, 2.4e-14]}, "kT = 10 eV": {"value": 1.4e-13, "with_the_methods'_highest_and_lowest_ionisation_energies": [1.4e-13, 1.4e-13]}}, "on_G₀W₀'s_levels": {"G₀W₀_levels_[binding_eV,kinetic_eV,electrons,make-up]": [[10.3, 34.9, 2, "38% C 2p, 34% Cl 3p"], [11.1, 26.0, 2, "97% Cl 3p"], [11.5, 25.1, 4, "98% Cl 3p"], [11.9, 25.1, 2, "83% Cl 3p"], [12.0, 28.3, 2, "70% Cl 3p"], [12.4, 23.4, 2, "93% Cl 3p"], [12.9, 24.9, 4, "72% Cl 3p"], [13.4, 25.3, 2, "48% Cl 3p, 22% C 2p"], [13.4, 29.8, 2, "50% Cl 3p, 32% C 2p"], [13.8, 22.5, 2, "61% Cl 3p, 23% Nb 4d"], [14.0, 26.4, 2, "69% Cl 3p"], [14.0, 29.1, 4, "54% Cl 3p"], [15.4, 26.1, 2, "62% C 2p, 23% H 1s"], [16.2, 23.9, 2, "59% C 2p, 26% H 1s"], [20.7, 35.1, 2, "39% C 2s, 36% H 1s"], [24.6, 16.4, 4, "92% Cl 3s"], [24.6, 35.4, 2, "58% C 2s, 28% H 1s"], [25.1, 15.8, 4, "86% Cl 3s"], [44.6, 45.3, 6, "97% Nb 4p", "DFT's"], [69.9, 31.3, 2, "97% Nb 4s", "DFT's"], [280.1, 435.5, 4, "99% C 1s", "DFT's"]], "BEB_cross_section_Å²": {"12 eV": 0.403, "15 eV": 3.39, "20 eV": 9.44, "30 eV": 17.3, "50 eV": 23.3, "70 eV": 24.4, "100 eV": 23.4, "200 eV": 18.1, "500 eV": 10.4, "1000 eV": 6.26}, "its_peak": {"eV": 70, "Å²": 24.4}, "BEB_rate_coefficient_for_Maxwellian_electrons_m³_per_s": {"kT = 2 eV": 4.6e-16, "kT = 3 eV": 4.4e-15, "kT = 5 eV": 3.2e-14, "kT = 10 eV": 1.7e-13}, "agreement": "Its first level, at 10.35 eV, is 2% above ωB97M-V's vertical ionisation energy. Its peak is 16% above that on Hartree–Fock's levels, and its rate at kT = 3 eV is 47% above theirs."}, "in_ωB97M-V": {"dipole_moment_D": 1.92, "mean_polarisability_Å³": 19.3}, "atoms_in_ωB97X-D3(BJ)_Å": "Nb 0.000 0.000 0.000; C -1.156 0.054 -2.682; C 0.193 -0.374 -2.097; H -1.981 -0.532 -2.270; H -1.157 -0.099 -3.765; H -1.359 1.113 -2.502; H 1.013 0.219 -2.499; H 0.387 -1.432 -2.264; Cl 1.760 -0.471 1.327; Cl 0.761 2.106 -0.564; Cl -1.933 0.849 0.846; Cl -0.839 -2.151 0.051", "run_times": ["ωB97X-D3(BJ) relaxations of a neutral species, with its vibrations, and its single points in four functionals and with spin–orbit coupling, and its ions at that structure, its Hartree–Fock orbitals and its dipole in small fields, in PySCF (12 atoms): 1,482 s on 8 vCPUs (Intel Xeon).", "ωB97X-D3(BJ) single points of a neutral and its cation, with the neutral's Hartree–Fock orbitals and G0W0 levels, in PySCF (12 atoms): 522 s on 8 vCPUs (AMD EPYC)."]}